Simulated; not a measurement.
{"formula": "BaInSn", "space_group": "P3m1", "property": "orbital make-up of the electronic states", "method": {"name": "r²SCAN, with Löwdin's projections of the states", "program": "our DFT code", "known_error": "In our tests on 61 crystals, our DFT code and VASP agreed within 0.05 eV on a centre and 1 point on a share nine times in ten, but another choice of orbitals often changes a share by 10 to 60% of itself, and typically moves a centre by 0.1 eV, or by 0.3 for an early metal's d and 0.7 for a metal's p."}, "notes": ["Our DFT code projects the states on free atoms' orbitals, made orthogonal by Löwdin's method, and our own script averages over energy, so counts and shares are approximate.", "A shell's centre is the mean energy of the middle 80% of its filled states, over all its element's atoms, and its marks are the means around their 10% and 90% points. Its count includes its share of the bonds, so a formally empty shell has one too.", "Energies are from the Fermi level, and states are counted down to −17 eV. A shell may have gaps between its marks, so its centre is a mean and needn't be a level. Weight in a distant band can pull a mark far out, and the centre too.", "Densities of states are of both spins, and are converged to about 5%, except beside narrow peaks and in dips. Those at the Fermi level are averaged over about 0.1 eV, so beside a steep edge they take in its tail.", "The rest of the states lies in shells that aren't named, such as most elements' outer s, or in no orbital, as between the atoms. Most metals' empty p shells aren't projected on, so their neighbours' counts and shares take in part of that weight.", "The empty d shell of Ba is projected on for the shares, and not for the counts.", "The d shell of Ba is wide enough to take in part of the neighbours' states, so its weight at the Fermi level can be too high.", "These states are calculated without spin–orbit coupling, which would split Ba 5p, In 5p and Sn 5p."], "caution": "The crystal's structure or ground state is in some doubt; see the notes after the results.", "structure": {"cell": {"a": 4.837, "c": 5.271}, "sites": [["Ba", "1a", 0, 0, 0], ["In", "1b", "1/3", "2/3", 0.4297], ["Sn", "1c", "2/3", "1/3", 0.5637]], "relaxed_in": "r²SCAN", "starting_structure": "a calculated one from the Alexandria database"}, "values": {"filled_shells": {"Ba 5p": {"electrons_per_atom": 6.0, "centre_eV": -14.06, "lower_mark_eV": -14.2, "upper_mark_eV": -13.9}, "In 5s": {"electrons_per_atom": 1.3, "centre_eV": -5.75, "lower_mark_eV": -8.5, "upper_mark_eV": -2.7}, "In 5p": {"electrons_per_atom": 2.5, "centre_eV": -2.46, "lower_mark_eV": -8.1, "upper_mark_eV": -0.5}, "Sn 5s": {"electrons_per_atom": 1.4, "centre_eV": -7.47, "lower_mark_eV": -8.7, "upper_mark_eV": -3.9}, "Sn 5p": {"electrons_per_atom": 3.2, "centre_eV": -2.27, "lower_mark_eV": -5.8, "upper_mark_eV": -0.9}}, "states_at_the_fermi_level_per_eV_per_atom": 0.42, "mean_states_per_eV_per_atom_in_ranges_from_the_fermi_level": {"−1.5 to 0 eV": 0.52, "−0.3 to 0 eV": 0.39, "0 to 0.3 eV": 0.51, "0 to 1.5 eV": 0.44}, "shares_at_the_fermi_level_percent": {"Ba 5d": 44, "In 5p": 24, "Sn 5p": 23, "In 5s": 4, "Sn 5s": 1, "the rest": 4}, "states_at_the_fermi_level_per_eV_per_atom_of_its_element": {"Ba 5d": 0.55, "In 5s": 0.044, "In 5p": 0.3, "Sn 5s": 0.014, "Sn 5p": 0.29}}, "ground_state": {"method": "r²SCAN", "program": "our DFT code", "energy_above_hull_meV_per_atom": 28, "magnetic_order": "none"}, "notes_on_the_results": {"notes": ["Within 1.5 eV of the Fermi level the density of states, per eV and atom and averaged over about 0.1 eV, is highest (1.32) at −1.45 eV. It stays above half of that from −1.88 to −1.23 eV, which reaches beyond those 1.5 eV. Within 1.5 eV of the Fermi level it is lowest (0.22) at +0.85 eV.", "The remaining notes are on the crystal's structure and ground state.", "The crystal lies 28 meV per atom above another structure of this formula, one from OQMD in space group P6_3/mmc."]}, "run_times": {"this_property": ["Our DFT code, r²SCAN single point with density of states, 2 runs (3 atoms, 567 k-points, 3,328-point k-mesh for the density of states): 62 to 67 s each on 4 vCPUs (Intel Xeon).", "Of these, the runs added for the analysis of the shells (methods run: r²SCAN) used 4.1 vCPU-minutes.", "Of these, the runs added for the analysis of the Fermi level (methods run: r²SCAN) used 4.5 vCPU-minutes.", "A calculation may also rest on runs that weren't added for it."]}}